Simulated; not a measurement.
{"formula": "CsRbTl2Te2", "space_group": "P-3m1", "property": "spin–orbit splittings at the band edges", "method": {"name": "r²SCAN with spin–orbit coupling", "program": "dft", "known_error": "In our tests on 11 semiconductors with no atom heavier than tellurium, r²SCAN's split-off energies were typically 5% under the measured ones (in Carrier and Wei, arXiv:cond-mat/0403409), while its gaps are usually too narrow, and its spin splittings have had only one test against measurement (Sakano et al., arXiv:1205.3005)."}, "notes": ["The bands, and so the gap, were made self-consistent with spin–orbit coupling, with no atom moved.", "The crystal has an inversion, which with time reversal keeps every level twofold, so no band's spins are split.", "The remaining notes are on the crystal's structure and ground state.", "The gap in r²SCAN+rVV10 is typically 20 to 30% too narrow, by our tests.", "With spin–orbit coupling a gap in r²SCAN+rVV10 is usually too narrow, so it needn't be nearer the real one than the gap without."], "structure": {"cell": {"a": 5.851, "c": 7.861}, "sites": [["Cs", "1a", 0, 0, 0], ["Rb", "1b", 0, 0, 0.5], ["Tl", "2d", "1/3", "2/3", 0.2967], ["Te", "2d", "1/3", "2/3", 0.7202]], "relaxed_in": "r²SCAN+rVV10", "starting_structure": "a calculated one from the Alexandria database"}, "values": {"r²SCAN_gap_without_the_coupling_eV": 1.61, "r²SCAN_gap_with_the_coupling_eV": 1.25, "valence_top_at": "H", "conduction_bottom_at": "A", "valence_spin_splitting_meV": 0, "valence_spin_splitting_coefficient_α_eV_Å": 0, "conduction_spin_splitting_meV": 0, "conduction_spin_splitting_coefficient_α_eV_Å": 0}, "ground_state": {"method": "r²SCAN+rVV10", "program": "dft", "energy_above_hull_meV_per_atom": 25, "magnetic_order": "none"}, "notes_on_the_results": {"notes": ["Without the coupling, neither edge is a threefold level that lies clear of the other bands, so no split-off energy is given."]}, "run_times": {"this_property": ["r²SCAN single point, 2 runs (6 atoms): 5 s (48 k-points) and 9 s (240 k-points) on 4 vCPUs (Intel Xeon).", "r²SCAN single point with band energies, 5 runs (6 atoms, 48 k-points): from 7 s (bands at 19 k-points) to 11 s (bands at 40 k-points) on 4 vCPUs (Intel Xeon), summing to 43 s.", "r²SCAN+SOC single point with band energies (6 atoms, 48 k-points, with a search for the band edges over many further k-points): 9 s on 16 vCPUs (Intel Xeon).", "Together these used 6.2 vCPU-minutes."]}}